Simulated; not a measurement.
{"formula": "MgH2", "space_group": "Pbcn", "property": "elastic stiffness", "method": {"name": "r²SCAN, from the stresses under strains of about 1% with the atoms relaxed, at 0 K", "program": "dft", "known_error": "In our tests of r²SCAN on semiconductors and insulators without moments, the bulk modulus was typically 6% from the measured one (167 crystals), and the shear modulus 4%, mostly too high (57)."}, "notes": ["The constants are the independent ones, in Voigt's notation, with x along a and y in the plane of a and b.", "The first three moduli are a polycrystal's, as Hill's means of Reuss's and Voigt's bounds, and they give the sound speeds and the Debye temperature. The hydrostatic bulk modulus is a single crystal's, in the limit of zero pressure. The minimum conductivity is Cahill's estimate of what vibrations alone would carry in the same solid fully disordered, at high temperature, and isn't the crystal's.", "An elastically stable crystal can still have unstable vibrations.", "The remaining notes are on the crystal's structure and ground state.", "The gap in r²SCAN is typically 20 to 30% too narrow, by our tests."], "structure": {"cell": {"a": 4.474, "b": 5.402, "c": 4.903}, "sites": [["Mg", "4c", 0, 0.1658, 0.25], ["H", "8d", 0.2281, 0.1099, 0.5804]], "relaxed_in": "r²SCAN", "starting_structure": "a calculated one from the Materials Project"}, "values": {"bulk_modulus_GPa": 51.0, "shear_modulus_GPa": 36.5, "young_modulus_GPa": 88.4, "poisson_ratio": 0.21, "elastically_stable": true, "elastic_constants_GPa": {"C11": 85.9, "C12": 33.7, "C13": 34.6, "C22": 92.5, "C23": 18.6, "C33": 107, "C44": 36.6, "C55": 40.5, "C66": 42.4}, "density_g_per_cm3": 1.48, "hydrostatic_bulk_modulus_GPa": 50.9, "bulk_modulus_bounds_GPa": [50.9, 51.1], "shear_modulus_bounds_GPa": [35.8, 37.2], "universal_anisotropy_index": 0.19, "bulk_over_shear_modulus": 1.4, "young_moduli_along_x_y_z_GPa": [66.2, 79.0, 93.1], "linear_compressibilities_along_x_y_z_per_TPa": [6.37, 7.28, 6.0], "longitudinal_sound_speed_km_per_s": 8.22, "transverse_sound_speed_km_per_s": 4.97, "mean_sound_speed_km_per_s": 5.5, "debye_temperature_K": 763, "minimum_lattice_thermal_conductivity_W_per_m_K": 2.2}, "measured": ["The measured bulk modulus is 44 ± 2 GPa, at room temperature (quoted by Yartys et al., arXiv:2005.03410, 2020).", "Crystals usually soften as they warm, so a modulus that is measured at room temperature tends to lie below the true one at 0 K.", "Measured: bulk modulus 44 GPa (295 K).", "Measured on MgH2 (tetragonal, P42/mnm): density 1.45 g/cm³ (298 K)."], "ground_state": {"method": "r²SCAN", "program": "dft", "energy_above_hull_meV_per_atom": 0, "magnetic_order": "none"}, "run_times": {"this_property": ["r²SCAN relaxation in a fixed cell for the elastic constants, 6 runs (12 atoms, 160 k-points, 3 steps): 8 to 26 s each on 4 vCPUs (Intel Xeon), summing to 88 s."]}}